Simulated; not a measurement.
{"formula": "RbAlThS4", "space_group": "P2_1/m", "property": "band gap", "method": {"name": "HSE06, without phonons or spin–orbit coupling, but for the values that name the coupling", "program": "dft", "known_error": "In our tests on 150 semiconductors to which it gave 1 to 4 eV, HSE06 missed the measured gap by 0.3 eV on average, and was up to about 1 eV too narrow in ionic ones."}, "notes": ["HSE06's band edges were sought on its k-mesh, at points where the ground state's bands lie at or near their edges, and where its own levels pointed to a narrower gap. So a place that symmetry doesn't fix is usually taken from those bands, and is only rough.", "The change that spin–orbit coupling makes to the gap is from HSE06 made self-consistent with it.", "Coordinates of k are in the reciprocal axes of the conventional cell."], "structure": {"cell": {"a": 6.573, "b": 6.613, "c": 8.991, "beta": 108.72}, "sites": [["Rb", "2e", 0.2349, 0.25, 0.4396], ["Al", "2e", 0.7199, 0.25, 0.8239], ["Th", "2e", 0.2664, 0.25, 0.9459], ["S", "2e", 0.9197, 0.25, 0.6685], ["S", "2e", 0.9312, 0.25, 0.075], ["S", "4f", 0.4878, 0.5069, 0.7934]], "relaxed_in": "r²SCAN+rVV10", "starting_structure": "a calculated one from the Alexandria database"}, "values": {"band_gap_eV": 3.11, "gap_type": "indirect", "valence_top_at": "Γ", "conduction_bottom_at": "zone-boundary point k = (0.5, 0, 0)", "least_direct_gap_eV": 3.36, "least_direct_gap_at": "near k = (0.3, 0, −0.08)", "band_gap_with_spin_orbit_eV": 3.11, "least_direct_gap_with_spin_orbit_eV": 3.36}, "ground_state": {"method": "r²SCAN+rVV10", "program": "dft", "energy_above_hull_meV_per_atom": 51, "band_gap_eV": 2.64, "band_gap_with_spin_orbit_eV": 2.64, "magnetic_order": "none"}, "run_times": {"this_property": ["HSE06 single point with band energies, 2 runs (14 atoms): 6 s (12 k-points, bands at 2 k-points) and 27 s (24 k-points, bands at 4 k-points) on 16 vCPUs.", "HSE06+SOC single point with band energies (14 atoms, 12 k-points, bands at 2 k-points): 90 s on 16 vCPUs (Intel Xeon).", "Together these used 33 vCPU-minutes."]}}